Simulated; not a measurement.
{"formula": "Er5Pt3", "space_group": "P6_3/mcm", "property": "orbital make-up of the electronic states", "method": {"name": "r²SCAN, with Löwdin's projections of the states", "program": "our DFT code", "known_error": "In our tests on 61 crystals, our DFT code and VASP agreed within 0.05 eV on a centre and 1 point on a share nine times in ten, but another choice of orbitals often changes a share by 10 to 60% of itself, and typically moves a centre by 0.1 eV, or by 0.3 for an early metal's d and 0.7 for a metal's p."}, "notes": ["Our DFT code projects the states on free atoms' orbitals, made orthogonal by Löwdin's method, and our own script averages over energy, so counts and shares are approximate.", "A shell's centre is the mean energy of the middle 80% of its filled states, over all its element's atoms, and its marks are the means around their 10% and 90% points. Its count includes its share of the bonds, so a formally empty shell has one too.", "Energies are from the Fermi level, and states are counted down to −12 eV, or −17 for Er 5d. A shell may have gaps between its marks, so its centre is a mean and needn't be a level. Weight in a distant band can pull a mark far out, and the centre too.", "Densities of states are of both spins, and are converged to about 5%, except beside narrow peaks and in dips. Those at the Fermi level are averaged over about 0.1 eV, so beside a steep edge they take in its tail.", "The rest of the states lies in shells that aren't named, such as most elements' outer s, or in no orbital, as between the atoms. Most metals' empty p shells aren't projected on, so their neighbours' counts and shares take in part of that weight.", "The d shell of Er is wide enough to take in part of the neighbours' states, so its weight in the filled states and at the Fermi level can be too high.", "These states are calculated without spin–orbit coupling, which would split Pt 5d.", "The remaining notes are on the crystal's structure and ground state.", "A real form can lie above another if it is made at high pressure or temperature. DFT can also misrank two forms, as r²SCAN puts rutile above anatase, and hcp Co above bcc.", "Er is calculated as trivalent, with its 4f electrons held in the core, so their moment and levels are left out. Its PAW file is pslibrary's, regenerated with an added f projector that was set by agreement with VASP.", "The ground state's values with spin–orbit coupling are our DFT code's without it, plus the changes that VASP finds in r²SCAN, since our DFT code can't add it with our PAW files that hold 4f electrons in the core."], "structure": {"cell": {"a": 8.333, "c": 6.052}, "sites": [["Er", "4d", "1/3", "2/3", 0], ["Er", "6g", 0.2462, 0, 0.25], ["Pt", "6g", 0.6049, 0, 0.25]], "relaxed_in": "r²SCAN", "starting_structure": "a calculated one from the Materials Project"}, "values": {"filled_shells": {"Er 5d": {"electrons_per_atom": 2.1, "centre_eV": -2.49, "lower_mark_eV": -4.9, "upper_mark_eV": -0.3}, "Pt 5d": {"electrons_per_atom": 9.0, "centre_eV": -3.84, "lower_mark_eV": -4.6, "upper_mark_eV": -2.9}}, "states_at_the_fermi_level_per_eV_per_atom": 0.81, "mean_states_per_eV_per_atom_in_ranges_from_the_fermi_level": {"−1.5 to 0 eV": 0.5, "−0.3 to 0 eV": 0.64, "0 to 0.3 eV": 0.87, "0 to 1.5 eV": 0.96}, "shares_at_the_fermi_level_percent": {"Er 5d": 73, "Pt 5d": 6, "the rest": 21}, "states_at_the_fermi_level_per_eV_per_atom_of_its_element": {"Er 5d": 0.94, "Pt 5d": 0.14}}, "ground_state": {"method": "r²SCAN", "program": "our DFT code", "energy_above_hull_meV_per_atom": 33, "magnetic_order_without_4f_moments": "none"}, "notes_on_the_results": {"notes": ["Within 1.5 eV of the Fermi level the density of states, per eV and atom and averaged over about 0.1 eV, is highest (1.33) at +0.80 eV. Within 1.5 eV of the Fermi level it is lowest (0.24) at −1.25 eV.", "The remaining notes are on the crystal's structure and ground state.", "Another structure of this formula, one from Alexandria in space group P4/ncc, lies 33 meV per atom below the crystal."]}, "run_times": {"this_property": ["Our DFT code, r²SCAN single point with density of states (16 atoms, 150 k-points, 891-point k-mesh for the density of states): 34 s on 16 vCPUs (AMD EPYC)."]}}